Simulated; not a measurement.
{"formula": "CoNi4Zn3", "space_group": "P4/mmm", "property": "altermagnetism and spin splitting", "method": {"name": "r²SCAN", "program": "dft", "known_error": "Its classing of a given order agreed with a second analysis for all 137 antiferromagnets in our tests, so it is as sure as the calculated order and structure."}, "notes": ["The remaining notes are on the crystal's structure and ground state.", "r²SCAN puts the magnetic metals Cr, Fe and Co too low in energy beside many of their compounds, so one that has been made can seem unstable, most of all where that element is among its competing phases.", "r²SCAN can give a metal moments that are too large, or that the real one lacks, and can choose the wrong order."], "caution": "The crystal's structure or ground state is in some doubt; see the notes after the results.", "values": {"is_altermagnet": false, "largest_spin_moment_within_a_sphere_μB": 2.1}, "structure": {"cell": {"a": 2.603, "c": 13.41}, "sites": [["Co", "1a", 0, 0, 0], ["Ni", "2h", 0.5, 0.5, 0.1196], ["Ni", "2h", 0.5, 0.5, 0.3746], ["Zn", "1b", 0, 0, 0.5], ["Zn", "2g", 0, 0, 0.2488]], "relaxed_in": "r²SCAN", "starting_structure": "a calculated one from the Alexandria database"}, "ground_state": {"method": "r²SCAN", "program": "dft", "energy_above_hull_meV_per_atom": 33, "magnetic_order": "antiferromagnetic", "kind_of_order_is_decided_in_this_method": false}, "notes_on_the_results": {"notes": ["In the calculated order, spins are parallel out to 10.04 Å, and opposed in all of the Ni1–Ni1 pairs at 10.20 Å and in none of the Co–Co pairs at 10.41 Å. An element's sites are numbered as they come in the structure. The real crystal's pattern can be another.", "It isn't an altermagnet, since a translation takes one spin's atoms to the other's, which makes the two spins' bands the same at every k-point. None of the orders that were searched is one.", "The remaining notes are on the crystal's structure and ground state.", "The magnetic order is undecided, since the lowest states are too close to rank with confidence."]}}